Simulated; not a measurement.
{"formula": "Sc3RhO6", "space_group": "R-3", "property": "band gap under pressure", "method": {"name": "r²SCAN, from cells of slightly less and more volume with the shape and atoms relaxed, at 0 K", "program": "dft", "known_error": "In our tests of r²SCAN on nine mostly stiff crystals without moments, the gap's dE/d ln V was on average 1.0 eV from the measured one and its dE/dP 7 meV per GPa, though a soft crystal's error per GPa can be many times that."}, "notes": ["The remaining notes are on the crystal's structure and ground state.", "In our tests on compounds of Rh, Ir, Pd, Pt or Au with oxygen or a halogen, the gap in r²SCAN was typically 30 to 50% narrower than HSE06's, which may itself be too wide."], "structure": {"cell": {"a": 8.832, "c": 10.318}, "sites": [["Sc", "18f", 0.0429, 0.2665, 0.2051], ["Rh", "3a", 0, 0, 0], ["Rh", "3b", 0, 0, 0.5], ["O", "18f", 0.0226, 0.2135, 0.4009], ["O", "18f", 0.0278, 0.1871, 0.8724]], "relaxed_in": "r²SCAN", "starting_structure": "a calculated one from the Alexandria database"}, "values": {"gap_slope_with_pressure_meV_per_GPa": 10.4, "gap_slope_with_log_volume_eV": -2.01, "least_direct_gap_slope_with_log_volume_eV": -2.01, "hydrostatic_bulk_modulus_GPa": 194}, "ground_state": {"method": "r²SCAN", "program": "dft", "energy_above_hull_meV_per_atom": 5, "band_gap_eV": 2.28, "magnetic_order": "none"}, "notes_on_the_results": {"notes": ["With 2% less and more volume (steps of 0.02 in ln V), and the shape and atoms relaxed, the pressure changes by +4.05 and −3.72 GPa, which is a bulk modulus of 194 GPa. Each 1% of volume changes a by 0.32% and c by 0.36%.", "The r²SCAN gap changes by +40 meV when squeezed and by −41 meV when stretched, so dE/d ln V is −2.01 eV and dE/dP is 10.4 meV per GPa.", "The gap stays direct, so the least direct gap has nearly the same slope."]}, "run_times": {"this_property": ["r²SCAN relaxation in a fixed cell, 5 runs (20 atoms, 196 k-points): from 10 s (2 steps) to 25 s (4 steps) on 16 vCPUs (AMD EPYC), summing to 78 s.", "r²SCAN single point with band energies, 3 runs (20 atoms, 54 k-points, bands at 41 k-points): 7 s each on 16 vCPUs (AMD EPYC), summing to 21 s.", "Together these used 26 vCPU-minutes."]}}